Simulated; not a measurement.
{"formula": "Sn3(PO4)2", "space_group": "P2_1/c", "property": "electric field gradients and quadrupole couplings", "method": {"name": "r²SCAN", "program": "dft", "known_error": "In our tests on 74 crystals, 83 quadrupole couplings of various elements lay typically 10% from the measured ones, and within 25% four times in five, though small ones can be far off."}, "notes": ["The gradients are for atoms at rest. Vzz is the tensor's principal value of largest size. A coupling is the size of eQVzz/h, for the isotope's tabulated quadrupole moment Q (Stone, IAEA, INDC(NDS)-0833, 2021). A site's number counts its element's sites in the structure's order.", "Spin–orbit coupling is left out, which can move the gradients at and beside Sn. In our tests it moved some heavy elements' by next to nothing, and Bi's in Bi₂Se₃ by over half.", "The remaining notes are on the crystal's structure and ground state.", "The gap in r²SCAN is typically 20 to 30% too narrow, by our tests."], "caution": "Some of these results are doubtful; see the notes after them.", "values": {"sites": {"Sn1": {"Vzz_1e21_V_per_m2": -27.0, "asymmetry": 0.06}, "Sn2": {"Vzz_1e21_V_per_m2": -27.9, "asymmetry": 0.07}, "Sn3": {"Vzz_1e21_V_per_m2": -22.6, "asymmetry": 0.48}, "P1": {"Vzz_1e21_V_per_m2": 0.4, "asymmetry": 0.94}, "P2": {"Vzz_1e21_V_per_m2": 1.58, "asymmetry": 0.52}, "O1": {"Vzz_1e21_V_per_m2": 9.9, "asymmetry": 0.36, "Vzz_axis": "at 12° to its shortest bond (to P)", "isotope": "17O", "quadrupole_coupling_size_MHz": 6.13, "highest_NQR_line_MHz": 1.79}, "O2": {"Vzz_1e21_V_per_m2": 10.2, "asymmetry": 0.28, "Vzz_axis": "towards a neighbouring P", "isotope": "17O", "quadrupole_coupling_size_MHz": 6.32, "highest_NQR_line_MHz": 1.87}, "O3": {"Vzz_1e21_V_per_m2": 8.94, "asymmetry": 0.59, "Vzz_axis": "at 15° to its shortest bond (to P)", "isotope": "17O", "quadrupole_coupling_size_MHz": 5.53, "highest_NQR_line_MHz": 1.57}, "O4": {"Vzz_1e21_V_per_m2": 8.89, "asymmetry": 0.45, "Vzz_axis": "at 14° to its shortest bond (to P)", "isotope": "17O", "quadrupole_coupling_size_MHz": 5.5, "highest_NQR_line_MHz": 1.59}, "O5": {"Vzz_1e21_V_per_m2": 9.83, "asymmetry": 0.32, "Vzz_axis": "towards a neighbouring P", "isotope": "17O", "quadrupole_coupling_size_MHz": 6.08, "highest_NQR_line_MHz": 1.79}, "O6": {"Vzz_1e21_V_per_m2": 9.7, "asymmetry": 0.33, "Vzz_axis": "towards a neighbouring P", "isotope": "17O", "quadrupole_coupling_size_MHz": 6.01, "highest_NQR_line_MHz": 1.76}, "O7": {"Vzz_1e21_V_per_m2": 9.01, "asymmetry": 0.58, "Vzz_axis": "at 16° to its shortest bond (to P)", "isotope": "17O", "quadrupole_coupling_size_MHz": 5.58, "highest_NQR_line_MHz": 1.58}, "O8": {"Vzz_1e21_V_per_m2": 8.39, "asymmetry": 0.91, "Vzz_axis": "towards a neighbouring P", "isotope": "17O", "quadrupole_coupling_size_MHz": 5.19, "highest_NQR_line_MHz": 1.39}}}, "structure": {"cell": {"a": 11.161, "b": 4.864, "c": 16.607, "beta": 93.48}, "sites": [["Sn", "4e", 0.0242, 0.2188, 0.3654], ["Sn", "4e", 0.3021, 0.7535, 0.7849], ["Sn", "4e", 0.3563, 0.1278, 0.5368], ["P", "4e", 0.1493, 0.694, 0.4753], ["P", "4e", 0.4775, 0.2197, 0.8515], ["O", "4e", 0.0529, 0.6722, 0.9178], ["O", "4e", 0.1241, 0.7353, 0.5644], ["O", "4e", 0.1505, 0.1165, 0.9542], ["O", "4e", 0.2751, 0.6872, 0.9623], ["O", "4e", 0.3713, 0.1473, 0.3031], ["O", "4e", 0.4, 0.7053, 0.179], ["O", "4e", 0.4556, 0.5917, 0.3513], ["O", "4e", 0.4858, 0.1703, 0.4403]], "relaxed_in": "r²SCAN", "starting_structure": "a measured one from the Crystallography Open Database"}, "ground_state": {"method": "r²SCAN", "program": "dft", "energy_above_hull_meV_per_atom": 0, "magnetic_order": "none"}, "notes_on_the_results": {"notes": ["By Löwdin's projections, O1's p orbital along the axis of Vzz holds 1.52 electrons, and the two across it 1.79 each on average; O2's p orbital along the axis of Vzz holds 1.52 electrons, and the two across it 1.80 each on average; O5's p orbital along the axis of Vzz holds 1.52 electrons, and the two across it 1.79 each on average. These counts move charge from anions to cations, so they compare only between sites with like neighbours, and to about 0.03 electron. In our tests such counts followed large changes of a gradient, but not always those of about 10%.", "Where the asymmetry is near 1, Vzz's sign and axis say little.", "The remaining notes are on the crystal's structure and ground state.", "An estimate puts this formula's other structure higher. It rests on a stored DFT result in the DFT code's r²SCAN+rVV10, shifted by a fit to the scale of the DFT code's r²SCAN. Only the shift depends on a structure that a learned potential relaxed."]}, "run_times": {"this_property": ["r²SCAN single point with electric field gradients (52 atoms, 48 k-points): 28 s on 16 vCPUs (AMD EPYC).", "r²SCAN single point (52 atoms, 48 k-points): 47 s on 16 vCPUs (AMD EPYC).", "Together these used 20 vCPU-minutes."]}}